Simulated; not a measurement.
{"formula": "BaCa2Ti2H14", "space_group": "I4/mmm", "property": "lattice thermal conductivity", "of": {"temperature_K": 300}, "method": {"name": "the phonons' Boltzmann equation with three-phonon, four-phonon and isotope scattering, and wave-like tunnelling between branches, on forces from r²SCAN", "program": "The DFT code, phono3py 4.13 and FourPhonon 1.3, with our own scripts for the force constants", "known_error": "In our test of r²SCAN near 300 K on 44 crystals that are bonded in three dimensions, it lay typically 13% above single crystals' measured values and 50% above polycrystals', and one in ten was off by a factor of 2. None of those was a metal or a magnet, or held hydrogen."}, "notes": ["Ba and Ca are ordered here on sites with like surroundings, over which a real sample may mix them at random. The conductivity is the ordered model's. Scattering by disorder is left out, so the disordered alloy's may be several times lower, above all where it mixes unlike masses.", "The conductivity is a mean over directions, for the perfect lattice as it is at 0 K, whether or not that survives to this temperature.", "The force constants were fitted to the forces in 66 randomly displaced supercells, with Born charges found by perturbation theory with r²SCAN.", "The strongest bonds set the cubic forces' share, which says little of a loosely held atom.", "The carriers' medians are weighted by the heat that each mode carries, and that of the free path needn't be the product of the other two. These medians follow whichever modes still carry the heat, so more scattering can raise them.", "Branches are counted from the lowest at each wavevector.", "The phonons' mesh has 294 wavevectors, and a listed mode's share of the heat is that of all its equivalent wavevectors together. The modes nearest Γ also stand for the longer waves that the mesh misses, so their shares, and those of the lowest frequencies, depend on the mesh.", "Tunnelling between branches is in the conductivity, and is left out of the shares of the heat and of the medians.", "Hydrogen's zero-point motion is large, and its effect on the force constants is left out. In our test, r²SCAN gave LiH 1.5 times its measured conductivity, and NaH 3 times a pressed pellet's.", "Wavevectors q are in the reciprocal axes of the conventional cell.", "The remaining notes are on the crystal's structure and ground state.", "The gap in r²SCAN is typically 20 to 30% too narrow, by our tests."], "structure": {"cell": {"a": 5.191, "c": 13.646}, "sites": [["Ba", "2a", 0, 0, 0], ["Ca", "4d", 0, 0.5, 0.25], ["Ti", "4e", 0, 0, 0.4039], ["H", "4e", 0, 0, 0.2703], ["H", "8j", 0.2392, 0.5, 0], ["H", "16m", 0.2345, 0.2345, 0.3585]], "relaxed_in": "r²SCAN", "starting_structure": "a calculated one from the Open Quantum Materials Database"}, "values": {"conductivity_W_per_m_K": 7.9, "conductivity_by_axis_W_per_m_K": {"a": 7.9, "b": 7.9, "c": 8.0}, "isotopically_pure_conductivity_W_per_m_K": 8.1, "conductivity_in_100_nm_grains_W_per_m_K": 4.6, "conductivity_by_axis_within_one_100_nm_grain_W_per_m_K": {"a": 4.7, "b": 4.7, "c": 4.5}, "frequency_below_which_heat_is_carried_in_100_nm_grains_cm-1": {"50%": 80, "90%": 200}, "percent_of_heat_by_the_lowest_three_branches_in_100_nm_grains": 53, "lattice_thermal_diffusivity_mm2_per_s": 4.6, "isochoric_heat_capacity_MJ_per_m3_K": 1.72, "heat_carriers": {"median_free_path_nm": 72, "median_speed_km_per_s": 2.9, "median_lifetime_ps": 23, "percent_of_heat_capacity_that_carries_half_the_heat": 0.92}, "frequency_below_which_heat_is_carried_cm-1": {"50%": 64, "90%": 177}, "percent_of_heat_by_frequency_cm-1": {"0 to 50": 27, "50 to 75": 39, "75 to 100": 5, "100 to 125": 4, "125 to 150": 9, "150 to 175": 6, "175 to 200": 4, "200 to 225": 2, "over 225": 4}, "percent_of_heat_by_branch": {"1": 26, "2": 22, "3": 23, "4": 4, "5": 5, "6": 7, "7 to 57": 13}, "modes_that_carry_the_most_heat": [{"branch": 3, "at": "q = (1/7, 0, 0)", "equivalent_wavevectors": 4, "frequency_cm-1": 51, "speed_km_per_s": 5.1, "lifetime_ps": 44, "percent_of_heat": 8.9}, {"branch": 1, "at": "q = (1/7, 0, 1/3)", "equivalent_wavevectors": 8, "frequency_cm-1": 41, "speed_km_per_s": 2.9, "lifetime_ps": 54, "percent_of_heat": 5.8}, {"branch": 2, "at": "q = (1/7, 0, 0)", "equivalent_wavevectors": 4, "frequency_cm-1": 35, "speed_km_per_s": 3.7, "lifetime_ps": 46, "percent_of_heat": 5.0}, {"branch": 3, "at": "q = (1/7, 0, 1/3)", "equivalent_wavevectors": 8, "frequency_cm-1": 70, "speed_km_per_s": 4.1, "lifetime_ps": 23, "percent_of_heat": 4.8}, {"branch": 3, "at": "q = (0, 0, 1/3)", "equivalent_wavevectors": 2, "frequency_cm-1": 50, "speed_km_per_s": 5.2, "lifetime_ps": 51, "percent_of_heat": 4.5}, {"branch": 2, "at": "q = (1/7, 0, 1/3)", "equivalent_wavevectors": 8, "frequency_cm-1": 45, "speed_km_per_s": 3.3, "lifetime_ps": 23, "percent_of_heat": 3.2}, {"branch": 1, "at": "q = (1/7, 0, 0)", "equivalent_wavevectors": 4, "frequency_cm-1": 34, "speed_km_per_s": 3.5, "lifetime_ps": 34, "percent_of_heat": 3.1}, {"branch": 1, "at": "q = (0, 0, 1/3)", "equivalent_wavevectors": 2, "frequency_cm-1": 32, "speed_km_per_s": 3.7, "lifetime_ps": 64, "percent_of_heat": 3.0}], "heat_capacity_weighted_anharmonic_linewidth_percent_of_frequency": 1.3, "cubic_forces_at_classical_thermal_displacements_percent_of_harmonic": 16, "four_phonon_percent_of_heat_carrying_phonons_scattering": 5, "tunnelling_percent_of_conductivity": 3}, "ground_state": {"method": "r²SCAN", "program": "dft", "energy_above_hull_meV_per_atom": 0, "magnetic_order": "none"}, "notes_on_the_results": {"notes": ["The conductivity would be 6% higher without four-phonon scattering, and 1% lower in the relaxation-time approximation.", "Our own correction for the longest sound waves, which phono3py's mesh samples poorly, gives 19% of the conductivity.", "The grains' walls are taken to scatter every phonon. The conductivity in grains includes 0.23 W/(m K) of tunnelling, which was calculated again with the walls' scattering added to the modes' widths. The values by axis within one grain include tunnelling.", "By the fitted force constants, the lowest optical mode at Γ is 106 cm⁻¹, moving the atoms mostly perpendicular to c, with 56% of its kinetic energy on Ba, 30% on Ca and 12% on Ti; and the lowest mode of the waves that double the cell, at the zone-boundary point q = (0, 0, 1), is 72 cm⁻¹, moving the atoms mostly perpendicular to c, with 92% of its kinetic energy on Ba. A mode can be low because its atoms are heavy, so these shares needn't show which atom is held most loosely.", "A separate calculation of its harmonic spectrum, by frozen waves, found no imaginary mode at its own wavevectors."]}, "run_times": {"this_property": ["Drawing of randomly displaced supercells: 2 s on 4 vCPUs (AMD EPYC).", "r²SCAN single point, 70 runs: from 8 s (57 atoms, 18 k-points) to 17 s (95 atoms, 18 k-points) on 16 vCPUs (AMD EPYC), summing to 13 min.", "r²SCAN DFPT permittivity and Born charges with their ground state (19 atoms, 100 k-points, further k-points of its own for the field's response): 11 s on 16 vCPUs (AMD EPYC).", "phono3py and FourPhonon, phonon Boltzmann transport with three-phonon scattering and randomly sampled four-phonon processes, after a fit of force constants to given forces (19 atoms, 294 three-phonon q-points): 2.2 min on 16 vCPUs (AMD EPYC).", "Together these used 4.2 vCPU-hours."]}}